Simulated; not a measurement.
{"formula": "Dy12Re5C15", "space_group": "P-62m", "property": "optical response and colour of a metal", "method": {"name": "r²SCAN", "program": "our DFT code", "known_error": "In our tests on 21 metals, its reflectance near 633 nm missed the measured one by 4 percentage points in the median, but by 19 to 28 in copper, TiN and AuAl₂, and in an earlier test by 38 in VN."}, "notes": ["The spectrum is that of independent particles, without local fields or spin–orbit coupling. The free electrons' damping isn't calculated, but taken as 0.1 eV. The transitions between bands are smeared by 0.1 eV, and their lifetimes, which would smooth peaks and dips, are left out.", "A reflectance is a flat surface's at normal incidence, and the colour is that of its mirror reflection in daylight. They and ε are means over polarisations. The film is free-standing and has that mean ε, and the sunlight is AM1.5G. The sphere is far smaller than the wavelength, and a value for a range is a mean over photon energy.", "The 4f electrons of Dy are held in the core, so every transition from or to them is missing.", "The lowest plasmon is taken as the first energy at which ε₁ rises through zero with an ε₂ under 2, or under 5 if that zero is sharp. The strongest peak of energy loss can lie far higher. Over 8 eV ε₁ often grazes zero, so the plasmon can be many eV wide, and another zero could have counted. Its energy hasn't been tested against measurement.", "The remaining notes are on the crystal's structure and ground state.", "Dy is calculated as trivalent, with its 4f electrons held in the core, so their moment and levels are left out. Its PAW file is pslibrary's, regenerated with an added f projector that was set by agreement with VASP.", "The ground state's values with spin–orbit coupling are our DFT code's without it, plus the changes that VASP finds in r²SCAN, since our DFT code can't add it with our PAW files that hold 4f electrons in the core."], "values": {"unscreened_plasma_energy_of_free_electrons_eV": 1.44, "least_unscreened_plasma_energy_over_polarisations_eV": 1.35, "polarisation_of_plasmon_and_onset": "none, as they are those of the mean ε", "lowest_plasmon_eV": 17.22, "interband_onset_eV": null, "reflectance_percent": {"450 nm": 42, "550 nm": 42, "633 nm": 42, "650 nm": 41}, "permittivity_at_633_nm": {"ε1": 10, "ε2": 13}, "interband_ε2": {"0.5 eV": 12, "0.75 eV": 12, "1 eV": 11, "1.25 eV": 13, "1.5 eV": 18, "2 eV": 14, "3 eV": 11, "5 eV": 7.5}, "colour_CIELAB": {"L*": 71, "a*": 0, "b*": 0, "C*": 0}, "sunlight_absorbed_by_an_opaque_piece_percent": 57, "daylight_through_a_10_nm_film_percent": 31, "width_of_hyperbolic_range_eV": 0.0, "absorption_of_a_small_sphere_in_water_um2_per_um3": {"400 to 700 nm": 12, "700 to 1350 nm": 4.3}, "mean_interband_ε2_from_800_to_2500_nm": 13}, "structure": {"cell": {"a": 10.696, "c": 5.083}, "sites": [["Dy", "3f", 0.2055, 0, 0], ["Dy", "3f", 0.574, 0, 0], ["Dy", "6k", 0.1859, 0.4556, 0.5], ["Re", "2c", "1/3", "2/3", 0], ["Re", "3g", 0.847, 0, 0.5], ["C", "3g", 0.214, 0, 0.5], ["C", "3g", 0.5409, 0, 0.5], ["C", "3g", 0.6674, 0, 0.5], ["C", "6j", 0.1895, 0.4693, 0]], "relaxed_in": "r²SCAN", "starting_structure": "a calculated one from the Materials Project"}, "ground_state": {"method": "r²SCAN", "program": "our DFT code", "energy_above_hull_meV_per_atom": 11, "magnetic_order_without_4f_moments": "none"}, "notes_on_the_results": {"notes": ["The free electrons' plasma energy is 1.44 eV (1.5 across c and 1.3 along c). The mean ε₁ first rises through zero at 0.30 eV, but with an ε₂ of 28 that is too damped to count as a plasmon. The lowest zero that is sharp, or has little loss, is the plasmon at 17.22 eV.", "Up to 8 eV, the mean ε₂ of the transitions between bands has local peaks of 15 at 0.8 eV and 18 at 1.5 eV. It is already over 1 at 0.3 eV, the lowest energy that is looked at, so no onset is given. A clear window, in which it stays under 1 just above the plasmon, is looked for only where the plasmon lies under 5 eV.", "At 633 nm, depending on the polarisation, it reflects 45% across c and 37% along c, a contrast of 8 points.", "Between 0.5 and 5 eV, a small sphere of it in water absorbs with its most prominent peak at 1.68 eV, where its cross-section for each volume is 8.0 μm² per μm³ and ε is 5.5 + 9.2i for the polarisation that absorbs most. By 5 eV that cross-section has risen further, to 44. The sphere's plasmon needs ε₁ near −3.5 and a small ε₂.", "From 6.83 eV to 7.46 eV, ε₁ is negative for one polarisation and positive for another, and that is the widest of several such stretches. But to count as hyperbolic it has to be larger in size than ε₂ in both, and no such range is 0.05 eV wide. Within that stretch it comes nearest at 7.28 eV, where ε is −0.62 + 5.7i across c and 0.39 + 5.0i along c."]}, "run_times": {"this_property": ["Our DFT code, r²SCAN single point with independent-particle optics (32 atoms, 144 k-points, 370 bands, k·p interpolation between the k-points): 2.0 min on 16 vCPUs (AMD EPYC)."]}}